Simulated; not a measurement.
{"formula": "La5MgCo2", "space_group": "Immm", "property": "optical response and colour of a metal", "method": {"name": "r²SCAN", "program": "dft", "known_error": "In our tests on 21 metals, its reflectance near 633 nm missed the measured one by 4 percentage points in the median, but by 19 to 28 in copper, TiN and AuAl₂, and in an earlier test by 38 in VN."}, "notes": ["The spectrum is that of independent particles, without local fields or spin–orbit coupling. The free electrons' damping isn't calculated, but taken as 0.1 eV. The transitions between bands are smeared by 0.1 eV, and their lifetimes, which would smooth peaks and dips, are left out.", "A reflectance is a flat surface's at normal incidence, and the colour is that of its mirror reflection in daylight. They and ε are means over polarisations. The film is free-standing and has that mean ε, and the sunlight is AM1.5G. The sphere is far smaller than the wavelength, and a value for a range is a mean over photon energy.", "r²SCAN misplaces the f levels of La, so the transitions from or to them are unreliable.", "The lowest plasmon is taken as the first energy at which ε₁ rises through zero with an ε₂ under 2, or under 5 if that zero is sharp. The strongest peak of energy loss can lie far higher. Over 8 eV ε₁ often grazes zero, so the plasmon can be many eV wide, and another zero could have counted. Its energy hasn't been tested against measurement.", "The remaining notes are on the crystal's structure and ground state.", "r²SCAN puts the magnetic metals Cr, Fe and Co too low in energy beside many of their compounds, so one that has been made can seem unstable, most of all where that element is among its competing phases."], "values": {"unscreened_plasma_energy_of_free_electrons_eV": 3.12, "least_unscreened_plasma_energy_over_polarisations_eV": 2.9, "polarisation_of_plasmon_and_onset": "along a", "lowest_plasmon_eV": 10.2, "interband_onset_eV": null, "reflectance_percent": {"450 nm": 57, "550 nm": 58, "633 nm": 59, "650 nm": 60}, "permittivity_at_633_nm": {"ε1": -4.9, "ε2": 19}, "interband_ε2": {"0.5 eV": 92, "0.75 eV": 63, "1 eV": 36, "1.25 eV": 27, "1.5 eV": 25, "2 eV": 18, "3 eV": 12, "5 eV": 4.8}, "plasmonic_quality_−ε1/ε2_at_633_nm": 0.26, "colour_CIELAB": {"L*": 80, "a*": 1, "b*": 0, "C*": 1}, "sunlight_absorbed_by_an_opaque_piece_percent": 37, "daylight_through_a_10_nm_film_percent": 24, "width_of_hyperbolic_range_eV": 0.0, "absorption_of_a_small_sphere_in_water_um2_per_um3": {"400 to 700 nm": 17, "700 to 1350 nm": 5.1}, "mean_interband_ε2_from_800_to_2500_nm": 45}, "structure": {"cell": {"a": 4.159, "b": 7.353, "c": 15.228}, "sites": [["La", "2a", 0, 0, 0], ["La", "8l", 0, 0.2457, 0.3447], ["Mg", "2d", 0.5, 0, 0.5], ["Co", "4i", 0, 0, 0.1774]], "relaxed_in": "r²SCAN", "starting_structure": "a calculated one from the Alexandria database"}, "ground_state": {"method": "r²SCAN", "program": "dft", "energy_above_hull_meV_per_atom": 115, "magnetic_order": "none"}, "notes_on_the_results": {"notes": ["The free electrons' plasma energy is 3.12 eV (3.5 along a, 3.0 along b and 2.9 along c). The plasmon is given for light polarised along a, where the crystal conducts best. With the transitions between bands, the lowest plasmon lies at 10.20 eV, where that polarisation's ε₁ rises through zero and ε₂, with the free electrons' part, is 0.62.", "For light polarised along a, the ε₂ of the transitions between bands is already over 1 at 0.3 eV, the lowest energy that is looked at, so no onset is given. A clear window, in which it stays under 1 just above the plasmon, is looked for only where the plasmon lies under 5 eV.", "At 633 nm, depending on the polarisation, it reflects 62% along a, 55% along b and 59% along c, a contrast of 6 points by the unrounded values.", "The absorption of a small sphere of it in water has no strong, clear peak between 0.5 and 5 eV, but rises to 109 μm² per μm³ by 5 eV. The sphere's plasmon needs ε₁ near −3.5 and a small ε₂."]}, "run_times": {"this_property": ["r²SCAN single point with independent-particle optics (8 atoms, 288 k-points, 144-point k-mesh for the optics, 184 bands, k·p interpolation between the k-points): 96 s on 4 vCPUs (AMD EPYC)."]}}